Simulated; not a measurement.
{"formula": "BaBAsO5", "space_group": "P3_121", "property": "second-order optical susceptibility", "method": {"name": "r²SCAN perturbation theory to third order, for the electrons at low frequency with the ions held", "program": "The DFT code, with our own scripts for the figures over directions", "known_error": "In our tests on 17 crystals with gaps over 1.5 eV in r²SCAN, a main entry was typically 15% from the one measured with infrared light and at worst 3 times it, in NaNO₂, and small entries were far rougher."}, "notes": ["The response has local fields but no excitons, and keeps r²SCAN's own gap, which is about 4.6 eV on its k-mesh, though a mesh can miss the band edges.", "d is half of χ⁽²⁾, in Voigt's notation with x along a and z along c. Symmetry, and Kleinman's at low frequency, gives the entries that aren't listed, and all change sign in the inverted crystal.", "A powder's d is Kurtz and Perry's root mean square over orientations, which ignores phase matching. The largest d is a size, without its sign.", "Miller's ratio is the powder's d over the cube of the mean linear susceptibility.", "The remaining notes are on the crystal's structure and ground state.", "The gap in r²SCAN is typically 20 to 30% too narrow, by our tests."], "structure": {"cell": {"a": 7.32, "c": 7.122}, "sites": [["Ba", "3a", 0.3905, 0, "1/3"], ["B", "3a", 0.9037, 0, "1/3"], ["As", "3b", 0.3951, 0, "5/6"], ["O", "3b", 0.9715, 0, "5/6"], ["O", "6c", 0.1438, 0.3225, 0.023], ["O", "6c", 0.1508, 0.5845, 0.3151]], "relaxed_in": "r²SCAN", "starting_structure": "a measured one from the Crystallography Open Database"}, "values": {"powder_d_pm_per_V": 0.05, "largest_d_with_pump_and_harmonic_polarised_alike_pm_per_V": 0.07, "light_polarised_for_that_d": "along a", "d_pm_per_V": {"d11": 0.07}, "refractive_indices_for_light_polarised": {"across c": 1.705, "along c": 1.736}, "miller_ratio_pm_per_V": 0.007}, "ground_state": {"method": "r²SCAN", "program": "dft", "energy_above_hull_meV_per_atom": 0, "magnetic_order": "none"}, "notes_on_the_results": {"notes": ["The remaining notes are on the crystal's structure and ground state.", "The crystal's relaxation began in space group P3_1 with 24 atoms in the primitive cell, and ended within 0.03 Å of the higher symmetry of space group P3_121."]}, "run_times": {"this_property": ["r²SCAN DFPT Raman tensors and χ⁽²⁾ with their ground state (24 atoms, 3×3×3 k-mesh, further k-points of its own for the field's response): 2.0 min on 16 vCPUs (AMD EPYC)."]}}